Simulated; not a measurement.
{"formula": "GdTiO3Cl", "space_group": "C2/m", "property": "band gap", "method": {"name": "HSE06, without phonons or spin–orbit coupling", "program": "dft", "known_error": "In our tests on 35 oxides of early transition metals to which it gave over 4 eV, HSE06's gap was always wider than the measured one, mostly an edge of absorption, by 1.0 eV on average."}, "notes": ["Whether the gap is direct is judged in the zone of the magnetic cell, which is twice as large as the crystal's primitive cell and folds its bands.", "HSE06 with spin–orbit coupling isn't set up here for magnets.", "The remaining notes are on the crystal's structure and ground state.", "r²SCAN can choose the wrong magnetic order, or give one to a crystal that really has none."], "caution": "The crystal's structure or ground state is in some doubt; see the notes after the results.", "structure": {"cell": {"a": 9.748, "b": 3.916, "c": 10.017, "beta": 106.73}, "sites": [["Gd", "4i", 0.2207, 0, 0.2048], ["Ti", "4i", 0.3799, 0, 0.5671], ["O", "4i", 0.1678, 0, 0.4378], ["O", "4i", 0.35, 0, 0.7428], ["O", "4i", 0.4228, 0, 0.3781], ["Cl", "4i", 0.1121, 0, 0.9033]], "relaxed_in": "r²SCAN", "starting_structure": "a calculated one from the Materials Project"}, "values": {"band_gap_eV": 4.94, "gap_type": "indirect, but nearly direct", "least_direct_gap_eV": 4.96, "band_gap_with_spin_orbit_eV": null}, "ground_state": {"method": "r²SCAN", "program": "dft", "energy_above_hull_meV_per_atom": 0, "band_gap_eV": 3.7, "magnetic_order": "antiferromagnetic", "kind_of_order_is_decided_in_this_method": false}, "notes_on_the_results": {"notes": ["The remaining notes are on the crystal's structure and ground state.", "The magnetic order is undecided, since the lowest states are too close to rank with confidence.", "The gap depends on the order: in r²SCAN and on the same k-points, another state, with a net moment of 7.0 μB per formula unit, has a gap that is 0.07 eV narrower."]}, "run_times": {"this_property": ["HSE06 single point with band energies (24 atoms, 18 k-points, bands at 9 k-points, spin-polarised): 48 s on 16 vCPUs (AMD EPYC)."]}}